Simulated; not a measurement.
{"title": "A matched pair for the selective deposition of Ru: RuO₄, with no inhibitor, on oxidised W and on SiO₂", "precursor": "RuO₄ [ruthenium tetroxide]", "co-reactant": "H₂ [hydrogen]", "series": ["Selective deposition: RuO₄ [ruthenium tetroxide], with no inhibitor, on two surfaces. The first is each member in turn, and the second is amorphous SiO₂ with 4.1 OH per nm²", "Selective deposition: each precursor, with no inhibitor, on two surfaces. The first is amorphous WO₃ with 4.1 OH per nm² (a model of tungsten's native oxide), and the second is amorphous SiO₂ with 4.1 OH per nm²"], "method": "Plane-wave PAW DFT, on periodic slabs. Learned potentials quenched any glass and proposed the poses and paths, and r²SCAN+rVV10 refined the lowest, so it gives the structures, bond lengths and charges. The other functionals' energies are single points on those structures, with hybrids only where the slab has a gap. A lower pose or path may exist, and only a few sorts of first reaction were searched.", "known_errors": "Such calculations failed our test of whether they predict a measured selectivity. A kinetic rule, which we fixed beforehand, turned their energies into a call of growth on one surface, on the other, or with no selectivity. It was right for 22 of 50 published cases (44%), where always saying “no selectivity” is right for 25. Of the 25 selective cases it got 6 and had 3 backwards, and it called 9 of the other 25 selective. Where all the functionals agreed it was right for 19 of 38. On 24 further cases it got 11, as does that same guess. This tests the slabs, the energies and that rule together, and says nothing of any one energy's accuracy. The simpler comparisons of rates that are given here weren't tested themselves, and neither they nor the methods' agreement should be read as a forecast of whether or where a film grows. Each surface is one small, ideal patch, which is taken to stay as it is. A rate is that of the most reactive site that was found, however scarce, so a face with few such sites can seem as reactive as one with many. Steps, grain boundaries, dirt, later reactions, the precursor's decomposition in the gas and the growth of nuclei are left out, so a ratio of first steps' rates isn't a film's selectivity. This method's transition states missed our check against measurements: r²SCAN+rVV10 put 18 of 19, mostly of small molecules on silicon and metals, lower against the gas than experiments do, and was off by 0.38 eV on average (76% of their mean size, or 3.7 decades in a rate at 250 °C), and rev-vdW-DF2 by 0.30 eV (59%). A second check judged r²SCAN+rVV10's mean errors by pass marks that we fixed beforehand. Its measurements are mostly of small molecules, and its desorptions mostly of weakly bound ones, near 200 K. The 55 free-energy barriers to desorption from metals were 22% off, mostly too high, which passes, but is no better than guessing one value for all (rev-vdW-DF2 was 30% off, mostly too low, and misses). Without Au and Ag r²SCAN+rVV10's error is 32%, which would miss. The 31 on bare oxides and graphite were 18% off, which passes (rev-vdW-DF2 was 29% off, and misses). The 20 prefactors of desorption were 1.5 decades off, mostly too high, which only just passes, but is no better than guessing one value for all. The 16 free-energy barriers to a first reaction on metals were 26% off, mostly too low, which misses (rev-vdW-DF2 was 26% off, mostly too low, and misses). The 14 free-energy barriers to a layer's decomposition on metals were 51% off, mostly too high, which misses, and is no better than guessing one value for all (rev-vdW-DF2 was 50% off, and misses). The worst was four times too high, in a perfect layer that left its fragments no free site, and 3 more layers gave no value. The 10 chances that a precursor reacts at a collision were 4.2 decades off, too high in 8, which misses, and is no better than guessing one value for all (rev-vdW-DF2 was 4.0 decades off, too high in 8, and misses). About half of those references are our estimates from the dose that saturates a face, whereas the calculation is for its best site. The 12 chances that H₂ or CH₄ reacts at a collision with a metal were 1.6 decades off, too high in 12, which passes (rev-vdW-DF2 was 1.0 decades off, too high in 10, and passes). The 43 full layers' densities were 27% off, which misses. On metals the outcome was right for 42 of 43 molecules that react on heating, and 18 of 27 that leave whole, which misses. Another 5 of its slowest cases hadn't ended. No rate was checked for a precursor of Mo, Ru or Hf, on a native oxide, or for any precursor on a layer. The SiO₂ slab isn't in its lowest form. The values here count from the slab as it was prepared, unless they say otherwise.", "definitions": "Energies are electronic ones, in eV, with no zero-point term. A binding energy, a top and a reaction energy count from the surface and the molecule apart, and are negative where they lie lower. A reaction's top is its highest saddle, or what stands in for one, and its products may lie higher still. Its barrier is that top above the whole molecule's bound state, as it's given. No barrier was searched between that state and the gas or a path's start, so the desorption barrier is taken as the binding's size. A reaction's values are those of the site where its path was followed, and its product may lie lower at another. A table of the fastest reaction's rates takes each method's own fastest at each temperature. A star marks what is bound to the surface, and ·H a molecule or ligand that has taken up a hydrogen.", "rates": {"about": "Rates are by transition-state theory, from each named method's energies on r²SCAN+rVV10's structures, with a value for each temperature. The spread is the range of the methods' logarithms. rev-vdW-DF2 and optB88-vdW are close kin, so their agreement shows little. Gases are ideal, with their translation, rigid rotation, symmetry number and spin. Calculated vibrations are r²SCAN+rVV10's harmonic ones, of the whole molecule and of the surface's light atoms that it engages. A small imaginary one counts as real, and any under 50 cm⁻¹ is raised to that. Estimated vibrations come from a rule of ours, which turns a gas's rigid motions into soft vibrations and is fitted to calculated ones, so their prefactors are only typical ones. On 919 calculated states, most of them outside that fit, it misses the free energy's thermal part by 12% on average (about 13-fold in a rate at 280 °C), and by far more with bulky ligands, so it's shifted to match a like calculated state where there is one. Every site is taken to cover 0.2 nm², to match the calculated one, to ignore its neighbours and to trap each molecule that strikes it while it's empty. Desorption follows from that by detailed balance. “At once” marks a constant over kT/h, about 10¹³ s⁻¹, where this theory fails and no spread is given. A reaction's rate is how fast an unreacted site is converted for good, if that were its only reaction. A product can fall back until its by-product leaves, or until a further step uses it up, which is assumed to take a second. Only the time that a site spends unreacted is counted, so a rate can exceed that step's. The rate includes the wait for a molecule, so it can't exceed the collisions, and methods that all reach that limit may still differ on the barrier. Tunnelling, other conformers and a weakly bound molecule's free gliding are left out, so the spread isn't the whole error. These are single steps on an ideal face, and not rates of growth.", "celsius": [150, 250, 350], "pressures_Pa": {"precursor": 10, "co-reactant": 100}}, "surfaces": {"oxidised W": {"is": "amorphous WO₃ with 4.1 OH per nm² (a model of tungsten's native oxide)", "note": "This is one patch of 1.5 nm² of one glass, whose sites differ from each other and from other patches'. All of its W is W(VI), where a real native oxide has lower oxides and the metal beneath it, which can take or give electrons.", "slab's_band_edges_from_the_vacuum_eV": {"r²SCAN+rVV10": {"highest_filled": -8.19, "lowest_empty": -5.36}, "HSE06-D3(BJ)": {"highest_filled": -8.97, "lowest_empty": -5.14}}}, "SiO₂": {"is": "amorphous SiO₂ with 4.1 OH per nm²", "note": "This is one patch of 1.5 nm² of one glass, whose sites differ from each other and from other patches'. It has strained small rings, and hollows about 5 Å deep.", "slab's_band_edges_from_the_vacuum_eV": {"r²SCAN+rVV10": {"highest_filled": -8.15, "lowest_empty": -1.93}, "HSE06-D3(BJ)": {"highest_filled": -9.09, "lowest_empty": -1.75}}}}, "precursor_on_the_clean_surfaces": {"oxidised W": {"cell": "1.46 nm², 105 atoms before the gas, 1×1 k-points and 540 eV", "doubts": ["Some of these results are doubtful; see the notes after them."], "whole_molecule": {"held_by": "1 hydrogen bond between its O and the face's H", "shortest_distances_Å": {"its O to the face's H": 1.92}, "bader_charge_of_the_bound_molecule_e": -0.01, "binding_energy_eV": {"r²SCAN+rVV10": -0.69, "rev-vdW-DF2": -0.49, "optB88-vdW": -0.69, "HSE06-D3(BJ)": -0.58, "ωB97M-V": -0.65, "spread": "0.20 eV (29%)"}, "vibrations": "calculated", "desorption": {"log10_prefactor_per_second_at_250_C": 15.7, "log10_rate_constant_per_second": {"r²SCAN+rVV10": [8.8, 10.1, 11.0], "rev-vdW-DF2": [11.1, 12.0, 12.6], "optB88-vdW": [8.8, 10.1, 11.0], "HSE06-D3(BJ)": [10.1, 11.2, 11.9], "ωB97M-V": [9.3, 10.5, 11.3], "spread": [2.3, 1.9, 1.6]}}}, "fastest_reaction_by_r²SCAN+rVV10_at_250_C": {"equation": "RuO₄ → RuO₄, which only trades O with the face, and is left with no bond to it", "doubts": ["Some of these results are doubtful; see the notes after them."], "sort": "scission of its Ru–O bond", "lengths_at_its_top_Å": {"Ru–O, parting": 1.95, "Ru–O, forming": 1.96, "O–W, forming": 1.93}, "bader_charge_of_the_gas's_atoms_at_its_end_e": -0.26, "barrier_eV": {"r²SCAN+rVV10": 1.18, "rev-vdW-DF2": 1.11, "optB88-vdW": 1.17, "HSE06-D3(BJ)": 1.26, "ωB97M-V": 1.46, "spread": "0.35 eV (30%)"}, "top_eV": {"r²SCAN+rVV10": 0.49, "rev-vdW-DF2": 0.62, "optB88-vdW": 0.48, "HSE06-D3(BJ)": 0.68, "ωB97M-V": 0.81, "spread": "0.33 eV (67%)"}, "reaction_energy_eV": {"r²SCAN+rVV10": -0.6, "rev-vdW-DF2": -0.38, "optB88-vdW": -0.57, "HSE06-D3(BJ)": -0.62, "ωB97M-V": -0.58, "spread": "0.24 eV (40%)"}, "vibrations": "calculated", "log10_prefactor_per_second_at_250_C": 11.6, "notes_on_the_results": {"doubts": ["By r²SCAN+rVV10 at 250 °C its product mostly falls back, so its rate rests on the assumed further step, and would be higher if that is quicker.", "One of its bonds parts where no saddle was located, so its saddle is that of another stage.", "Its saddle is very loose, or another motion's.", "Its product is a neutral RuO₄ with no bond to the face, which could desorb. That wasn't calculated, so its rate isn't that of anything's staying, and leaves out any escape before that product falls back."]}}, "other_reactions": [{"equation": "O–H* + RuO₄ → O* and (RuO₄·H)*", "r²SCAN+rVV10": {"top_eV": 0.55, "reaction_energy_eV": 0.4}, "notes_on_the_results": {"doubts": ["At 250 °C its product mostly falls back."]}}, {"equation": "O–H* + RuO₄ → O–RuO₃(OH)*", "doubts": ["Some of these results are doubtful; see the notes after them."], "r²SCAN+rVV10": {"top_eV": 0.59, "reaction_energy_eV": 0.26}, "notes_on_the_results": {"doubts": ["At 250 °C its product mostly falls back.", "Another proposed path, which might be lower, came to nothing in DFT."]}}], "notes_on_the_results": {"doubts": ["D3's coefficients for W switch near these structures, by a step of about 0.13 eV for each such atom, so HSE06-D3(BJ)'s values are less sure."]}}, "SiO₂": {"cell": "1.45 nm², 101 atoms before the gas, 1×1 k-points and 540 eV", "whole_molecule": {"held_by": "no bond or hydrogen bond, going by distances", "shortest_distances_Å": {"its Ru to the face's O": 3.24}, "bader_charge_of_the_bound_molecule_e": -0.02, "binding_energy_eV": {"r²SCAN+rVV10": -0.64, "rev-vdW-DF2": -0.49, "optB88-vdW": -0.7, "HSE06-D3(BJ)": -0.7, "ωB97M-V": -0.62, "spread": "0.21 eV (33%)"}, "vibrations": "calculated", "desorption": {"log10_prefactor_per_second_at_250_C": 15.2, "log10_rate_constant_per_second": {"r²SCAN+rVV10": [8.9, 10.1, 10.9], "rev-vdW-DF2": [11.5, 12.1], "optB88-vdW": [8.2, 9.5, 10.4], "HSE06-D3(BJ)": [8.2, 9.6, 10.5], "ωB97M-V": [9.1, 10.3, 11.1]}}}, "fastest_reaction_by_r²SCAN+rVV10_at_250_C": {"equation": "O–H* + RuO₄ → O–RuO₃(OH)*", "doubts": ["Some of these results are doubtful; see the notes after them."], "sort": "addition of the face's O–H to its oxo ligand", "lengths_at_its_top_Å": {"O–H, parting": 1.39, "H–O, forming": 1.07, "Ru–O, forming": 2.22}, "bader_charge_of_the_gas's_atoms_at_its_end_e": -0.1, "barrier_eV": {"r²SCAN+rVV10": 1.28, "rev-vdW-DF2": 1.2, "optB88-vdW": 1.24, "HSE06-D3(BJ)": 1.5, "ωB97M-V": 1.59, "spread": "0.39 eV (30%)"}, "top_eV": {"r²SCAN+rVV10": 0.64, "rev-vdW-DF2": 0.71, "optB88-vdW": 0.53, "HSE06-D3(BJ)": 0.81, "ωB97M-V": 0.97, "spread": "0.44 eV (69%)"}, "reaction_energy_eV": {"r²SCAN+rVV10": 0.51, "rev-vdW-DF2": 0.62, "optB88-vdW": 0.41, "HSE06-D3(BJ)": 0.64, "ωB97M-V": 0.67, "spread": "0.26 eV (51%)"}, "vibrations": "calculated", "log10_prefactor_per_second_at_250_C": 11.0, "notes_on_the_results": {"doubts": ["By r²SCAN+rVV10 at 250 °C its product mostly falls back, so its rate rests on the assumed further step, and would be higher if that is quicker."]}}}}, "co_reactant_on_the_clean_surface": {"oxidised W": {"cell": "1.46 nm², 105 atoms before the gas, 1×1 k-points and 540 eV", "doubts": ["Some of these results are doubtful; see the notes after them."], "whole_molecule": {"held_by": "no bond or hydrogen bond, going by distances", "shortest_distances_Å": {"its H to the face's H": 2.03}, "bader_charge_of_the_bound_molecule_e": 0.01, "binding_energy_eV": {"r²SCAN+rVV10": -0.1, "rev-vdW-DF2": -0.09, "optB88-vdW": -0.11, "HSE06-D3(BJ)": -0.12, "ωB97M-V": -0.1, "spread": "0.03 eV (30%)"}, "vibrations": "calculated", "desorption": {"log10_rate_constant_per_second": {"r²SCAN+rVV10": ["at once", "at once", "at once"], "rev-vdW-DF2": ["at once", "at once", "at once"], "optB88-vdW": ["at once", "at once", "at once"], "HSE06-D3(BJ)": [12.9, 13.0, 13.0], "ωB97M-V": ["at once", "at once", "at once"]}}}, "fastest_reaction_by_r²SCAN+rVV10_at_250_C": {"equation": "OH* + H₂ → H* + H₂O", "doubts": ["Some of these results are doubtful; see the notes after them."], "sort": "condensation of its H–H with the face's O–H group", "lengths_at_its_top_Å": {"H–H, parting": 0.91, "H–O, forming": 1.34, "W–H, forming": 1.92}, "barrier_eV": {"rev-vdW-DF2": 1.65, "optB88-vdW": 1.72, "HSE06-D3(BJ)": 1.66, "ωB97M-V": 1.85}, "top_eV": {"rev-vdW-DF2": 1.56, "optB88-vdW": 1.61, "HSE06-D3(BJ)": 1.53, "ωB97M-V": 1.75}, "reaction_energy_with_the_by_product_in_the_gas_eV": {"r²SCAN+rVV10": 1.24, "rev-vdW-DF2": 1.17, "optB88-vdW": 1.23, "HSE06-D3(BJ)": 0.98, "ωB97M-V": 1.02, "spread": "0.26 eV (21%)"}, "vibrations": "calculated and estimated", "notes_on_the_results": {"doubts": ["A constrained structure stands in for its transition state, so its rate is rough."]}}, "other_reactions": [{"equation": "H₂ → H* + H*", "r²SCAN+rVV10": {"top_eV": 1.65, "reaction_energy_eV": 0.95}, "notes_on_the_results": {"doubts": ["At 250 °C its product mostly falls back."]}}], "notes_on_the_results": {"doubts": ["D3's coefficients for W switch near these structures, by a step of about 0.12 eV for each such atom, so HSE06-D3(BJ)'s values are less sure."]}}}, "comparison": {"about": "These are calculated steps on ideal slabs, and no forecast of whether or where a film grows, even where the methods agree. A rule that we built on such steps called 22 of 50 published cases of selective deposition rightly (44%), where always saying “no selectivity” gets 25. What follows comes from the same states as the rates above. The precursor's uptake is how often an empty site gains it for at least a second. Where the bound molecule stays that long, every collision is assumed to count, less any that a calculated saddle before that state turns back. Otherwise it's the collisions times the chance of its likeliest reaction that leaves its central atom there. It has a range where a product can fall back or carry that atom off, or where the whole molecule, if it ignored its neighbours, would fill most sites but leaves within a second, as the further step that uses that state up takes a second or no time. Where r²SCAN+rVV10 has a by-product leave within that second, its calculated exit is the further step, and gives no range.", "log10_of_the_precursor's_uptake_on_oxidised W_over_that_on_SiO₂": {"r²SCAN+rVV10": ["-8.7 to 11.8", "-9.3 to 11.9", "-9.6 to 11.9"], "rev-vdW-DF2": ["-9.4 to 12.0", "-9.8 to 12.0", "-10.1 to 12.0"], "optB88-vdW": ["-9.9 to 11.0", "-10.2 to 11.2", "-10.4 to 11.4"], "HSE06-D3(BJ)": ["-7.3 to 13.0", "-8.1 to 12.8", "-8.7 to 12.7"], "spread": [2.6, 2.1, 1.7]}, "at_250_C": "By r²SCAN+rVV10, on oxidised W the precursor is taken up by reacting (O–H* + RuO₄ → O–RuO₃(OH)*), at under 10^-10 s⁻¹, or at about 10^-6 s⁻¹ if that product, which can fall back, is used up at once. On oxidised W that reaction may have an easier way than the one that is given, so the rate may be too low. On SiO₂ the precursor is taken up by reacting (O–H* + RuO₄ → O–RuO₃(OH)*), at under 10^-10 s⁻¹, or at about 10^-6 s⁻¹ if that product, which can fall back, is used up at once. Its calculated uptake is left undecided between the two by all 4 methods. It's under 10^-4 s⁻¹ on both by all 4 methods."}}